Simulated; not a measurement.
{"formula": "La4Rh7Bi6", "space_group": "Im-3m", "property": "electric field gradients and quadrupole couplings", "method": {"name": "r²SCAN", "program": "dft", "known_error": "In our tests on 74 crystals, 83 quadrupole couplings of various elements lay typically 10% from the measured ones, and within 25% four times in five, though small ones can be far off."}, "notes": ["The gradients are for atoms at rest. Vzz is the tensor's principal value of largest size. A coupling is the size of eQVzz/h, for the isotope's tabulated quadrupole moment Q (Stone, IAEA, INDC(NDS)-0833, 2021, and for Bi arXiv:2503.19488). A site's number counts its element's sites in the structure's order. The gradients are calculated with harder PAW data than usual, which can change the gradients at elements other than Bi by about a tenth.", "Spin–orbit coupling is left out, which can move the gradients at and beside Bi. In our tests it moved some heavy elements' by next to nothing, and Bi's in Bi₂Se₃ by over half."], "caution": "Some of these results are doubtful; see the notes after them.", "values": {"sites": {"La": {"Vzz_1e21_V_per_m2": 17.2, "asymmetry": 0.0, "isotope": "139La", "quadrupole_coupling_size_MHz": 85.4, "highest_NQR_line_MHz": 18.3}, "Rh1": {"Vzz_1e21_V_per_m2": 0.0}, "Rh2": {"Vzz_1e21_V_per_m2": -1.47, "asymmetry": 0.0}, "Bi": {"Vzz_1e21_V_per_m2": 28.0, "asymmetry": 0.0, "Vzz_axis": "along ⟨100⟩ (towards a neighbouring Rh)", "isotope": "209Bi", "quadrupole_coupling_size_MHz": 285, "highest_NQR_line_MHz": 47.6}}}, "structure": {"cell": {"a": 9.157}, "sites": [["La", "8c", 0.25, 0.25, 0.25], ["Rh", "2a", 0, 0, 0], ["Rh", "12d", 0.25, 0, 0.5], ["Bi", "12e", 0.3199, 0, 0]], "relaxed_in": "r²SCAN", "starting_structure": "a calculated one from the Alexandria database"}, "ground_state": {"method": "r²SCAN", "program": "dft", "energy_above_hull_meV_per_atom": 16, "magnetic_order": "none"}, "notes_on_the_results": {"notes": ["Among the atoms of Bi, Vzz lies along 3 different directions.", "By Löwdin's projections, Bi's p orbital along the axis of Vzz holds 1.07 electrons, and the two across it 1.16 each on average. These counts move charge from anions to cations, so they compare only between sites with like neighbours, and to about 0.03 electron. In our tests an imbalance of under 0.2 electron followed the gradient poorly.", "At La and Rh2, a coarser mesh of k-points may change the gradient by up to a quarter, or by 0.04 × 10²¹ V/m² where it is small."]}, "run_times": {"this_property": ["r²SCAN single point with electric field gradients (17 atoms, 8×8×8 k-mesh, 800 eV cutoff): 72 s on 16 vCPUs (Intel Xeon).", "r²SCAN single point with electric field gradients (17 atoms, 7×7×7 k-mesh, 800 eV cutoff): 90 s on 4 vCPUs (Intel Xeon).", "r²SCAN single point (17 atoms, 7×7×7 k-mesh): 32 s on 4 vCPUs (Intel Xeon).", "Together these used 27 vCPU-minutes."]}}